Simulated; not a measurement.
{"formula": "MgZnO2", "space_group": "Pmc2_1", "property": "a dopant's or impurity's charge states, levels and formation energy", "of": {"defect": "Bi on Zn's site"}, "series": ["Guests on Zn's site in MgZnO2 (Pmc2_1)", "Bi on Zn's site in different crystals"], "results": {"r²SCAN": {"method": {"name": "r²SCAN supercell at one k-point, searched from several starting structures in PBEsol, corrected for its size, and set against HSE06's band edges, with the energies of the states that are stable or nearly so from a larger supercell of 160 atoms", "program": "VASP 6.6.1 for the supercells and the alignment of the band edges, and our DFT code for the host's permittivities, gap in HSE06 and competing phases, with our own scripts for the search, the relaxations and the size correction", "known_error": "As it's run here, against 16 measured levels of s and p elements on a site (12 in Si or Ge), this method was 0.09 eV off on average, or 7% of the gap (34% at worst), where guessing mid-gap is 31% off. That passed our mark. It gave no value for 2 more. The tests of the method as it's run here weren't blind: the calculation, and our rules for which values count, were refined after results on those cases had been seen, though nothing was fitted to them. Formation energies were checked only for 8 interstitial 3d metals in Si, and were 0.43 eV (16%) from measured ones on average, and mostly too low.", "formation_energies": "They are VASP's, all raised by 0.01 eV, which is our DFT code's difference from it on single points at a charge of +1, each with its own elements. That is because VASP's PAW files here are lighter. At a charge of +3 the shifted energy still lies about 0.24 eV above our DFT code's."}, "values": {"host_band_gap_in_HSE06_eV": 3.87, "stable_charges": [3, 2, 1, 0], "further_charges_may_be_stable": true, "transition_levels": [{"charges": "+3/+2", "above_valence_band_eV": 0.19, "below_conduction_band_eV": 3.67}, {"charges": "+2/+1", "above_valence_band_eV": 0.74, "below_conduction_band_eV": 3.13}, {"charges": "+1/0", "rests_on": "a hydrogen-like model with r²SCAN's band mass", "above_valence_band_eV": 3.78, "below_conduction_band_eV": 0.08, "kind": "shallow donor"}], "formation_energy_with_fermi_level_at_valence_band_top_eV": {"+3": -2.18, "+2": -1.99, "+1": -1.25, "0": 2.53}, "formation_energy_with_fermi_level_in_mid_gap_eV": 0.68, "growth_for_these_energies": {"favours_the_defect": "most", "chemical_potentials_from_elements_at_0_K_eV": {"Bi": 0.0, "Zn": -1.15}, "in_equilibrium_with": ["the phases into which the crystal would decompose, in its place", "elemental Bi", "solid Bi₂O₃ from the Materials Project", "solid ZnO from the Materials Project"]}, "unpaired_electrons": {"+3": 0, "+2": 1, "+1": 0}}, "bader_charges": {"method": "Bader's partition of r²SCAN's density in our DFT code, on VASP's structures and spins, in units of e. They are usually much smaller than formal charges.", "by_the_cell's_charge": {"+3": {"guest": 2.44, "atom_that_it_replaces": 1.27, "nearest_neighbours": [{"element": "O", "count": 5, "mean_charge": -1.32, "in_the_perfect_crystal": -1.5}]}, "+2": {"guest": 2.06, "atom_that_it_replaces": 1.27, "nearest_neighbours": [{"element": "O", "count": 4, "mean_charge": -1.35, "in_the_perfect_crystal": -1.5}]}, "+1": {"guest": 1.82, "atom_that_it_replaces": 1.27, "nearest_neighbours": [{"element": "O", "count": 4, "mean_charge": -1.45, "in_the_perfect_crystal": -1.5}]}}}, "second_code": {"method": "Our DFT code repeated the stable states in r²SCAN as single points on VASP's structures and spins, with its own PAW files and its own energies of the elements. It then searched each for a lower electronic state, with the spin free and the atoms held. The structures, the band edges, any change in a larger supercell and any hydrogen-like estimate are taken from the first calculation, so those aren't checked.", "levels_above_valence_band": {"(+3/+2)": {"VASP_eV": 0.19, "dft_eV": 0.34, "difference_as_percent_of_the_gap": 3.7}, "(+2/+1)": {"VASP_eV": 0.74, "dft_eV": 0.84, "difference_as_percent_of_the_gap": 2.6}}, "formation_energy_from_the_elements_in_mid_gap": {"VASP_eV": 1.81, "dft_eV": 1.82, "difference_as_percent": 0.6}, "search_by_charge": {"+3": "It found no state more than 0.05 eV lower.", "+2": "It found no state more than 0.05 eV lower.", "+1": "It found no state more than 0.05 eV lower."}}, "g0w0": {"method": "Our DFT code ran G₀W₀ from r²SCAN, without spin–orbit coupling, on the host's own cell, with a k-mesh of 4×3×3, and on the defect's closed shells, with the supercell's 64 sites and one k-point. A closed shell's quasiparticle gives the level with the atoms held, and our own code corrects that for the cell's size, taking its charge as a point. VASP's energy of the relaxation that follows is added where an electron leaves, and subtracted where one arrives. A level that takes several electrons at once is the mean of its steps. These levels weren't converged in the cell's size or checked against measurements, and a d or f level can depend strongly on the functional from which G₀W₀ starts.", "host's_gap_eV": 4.8, "levels": {"(+3/+2)": {"r²SCAN's_level_as_percent_of_HSE06's_gap": 5, "G₀W₀'s_level_above_its_valence_band_eV": 0.38, "as_percent_of_its_gap": 8, "steps": [{"from_charge": 3, "to_charge": 2, "G₀W₀'s_level_with_the_atoms_held_eV": 1.13, "r²SCAN's_relaxation_energy_eV": 1.16, "change_in_a_larger_supercell_eV": 0.41}]}, "(+2/+1)": {"r²SCAN's_level_as_percent_of_HSE06's_gap": 19, "G₀W₀'s_level_above_its_valence_band_eV": 0.97, "as_percent_of_its_gap": 20, "steps": [{"from_charge": 1, "to_charge": 2, "G₀W₀'s_level_with_the_atoms_held_eV": 0.38, "r²SCAN's_relaxation_energy_eV": 0.57, "change_in_a_larger_supercell_eV": 0.02}]}}}}, "HSE06": {"method": {"name": "HSE06 supercell at one k-point, with the atoms relaxed from where r²SCAN left them after a search in PBEsol, and corrected for its size, with r²SCAN's changes of energy in a larger supercell of 160 atoms", "program": "Our DFT code, after the semilocal runs in VASP 6.6.1, with our own scripts for the search, the relaxations and the size correction", "known_error": "As it's run here, against 18 measured levels of s and p elements on a site (13 in Si or Ge), this method was 0.08 eV off on average, or 9% of the gap (36% at worst), and mostly too high, where guessing mid-gap is 32% off. That passed our mark. The tests of the method as it's run here weren't blind: the calculation, and our rules for which values count, were refined after results on those cases had been seen, though nothing was fitted to them."}, "values": {"host_band_gap_eV": 3.87, "stable_charges": [3, 2, 1, 0], "further_charges_may_be_stable": true, "transition_levels": [{"charges": "+3/+2", "above_valence_band_eV": 0.35, "below_conduction_band_eV": 3.52}, {"charges": "+2/+1", "above_valence_band_eV": 0.75, "below_conduction_band_eV": 3.11}, {"charges": "+1/0", "rests_on": "a hydrogen-like model with r²SCAN's band mass", "above_valence_band_eV": 3.78, "below_conduction_band_eV": 0.08, "kind": "shallow donor"}], "capture_of_a_carrier": {"charge_before": 2, "captures": "electron", "zero_phonon_line_eV": 3.11, "relaxation_energy_eV": 0.81, "mean_phonon_energy_meV": 71, "huang_rhys_factor": 11.4, "classical_barrier_to_nonradiative_capture_eV": 1.65, "emission_peak_if_radiative_eV": 2.31, "emission_width_at_300_K_eV": 0.6}}}, "DD-RSH-CAM": {"method": {"name": "DD-RSH-CAM supercell at one k-point, with the atoms relaxed from where r²SCAN left them after a search in PBEsol, and corrected for its size, with r²SCAN's changes of energy in a larger supercell of 160 atoms", "program": "Our DFT code, after the semilocal runs in VASP 6.6.1, with our own scripts for the search, the relaxations and the size correction", "known_error": "As it's run here, against 16 measured levels of s and p elements on a site (13 in Si or Ge), this method was 0.10 eV off on average, or 10% of the gap (42% at worst), and mostly too high, where guessing mid-gap is 31% off. That passed our mark. It gave no value for 2 more. The tests of the method as it's run here weren't blind: the calculation, and our rules for which values count, were refined after results on those cases had been seen, though nothing was fitted to them."}, "values": {"host_band_gap_eV": 5.73, "stable_charges": [3, 2, 1, 0], "further_charges_may_be_stable": true, "transition_levels": [{"charges": "+3/+2", "above_valence_band_eV": 1.74, "below_conduction_band_eV": 3.99}, {"charges": "+2/+1", "above_valence_band_eV": 2.13, "below_conduction_band_eV": 3.6}, {"charges": "+1/0", "rests_on": "a hydrogen-like model with r²SCAN's band mass", "above_valence_band_eV": 5.65, "below_conduction_band_eV": 0.08, "kind": "shallow donor"}], "capture_of_a_carrier": {"charge_before": 2, "captures": "electron", "zero_phonon_line_eV": 3.6, "relaxation_energy_eV": 0.9, "mean_phonon_energy_meV": 72, "huang_rhys_factor": 12.5, "classical_barrier_to_nonradiative_capture_eV": 2.03, "emission_peak_if_radiative_eV": 2.71, "emission_width_at_300_K_eV": 0.64}}}}, "formation_energy_from_the_elements_in_mid_gap": {"about": "The guest comes from its element at 0 K, and any atom that it replaces returns to its own, so no compound limits their chemical potentials. The Fermi level is in the middle of HSE06's gap, and each method has its own lowest charge there. The elements have r²SCAN's structures and magnetic orders in each method, but for weak moments and moves worth under 0.05 eV, and any change that r²SCAN found in a larger supercell is added in each. Unless it's noted otherwise, the r²SCAN and rev-vdW-DF2 values are VASP's, shifted by our DFT code's difference from it on single points in r²SCAN. The HSE06 value comes from the same code and supercells as its levels, with no dispersion forces. The rev-vdW-DF2 value comes from single points in VASP on r²SCAN's structures and spins, at each charge within 0.5 eV of the lowest in r²SCAN. HSE06's and rev-vdW-DF2's formation energies haven't been checked against measurements.", "r²SCAN": {"program": "VASP, shifted towards our DFT code", "charge": 1, "energy_eV": 1.82}, "HSE06": {"program": "our DFT code", "charge": 1, "energy_eV": 2.1, "by_charge_with_fermi_level_at_valence_band_top_eV": {"+3": -0.94, "+2": -0.59, "+1": 0.16}}, "rev-vdW-DF2": {"program": "VASP, shifted towards our DFT code", "charge": 1, "energy_eV": 1.6}, "agreement": {"on_the_sign": "they agree", "spread_eV": 0.5, "spread_as_percent_of_the_mean_size": 27}}, "explaining_quantities": {"about": "These are for the first supercell, and the charges that came out stable, except those whose energy is only an estimate. Each functional relaxes from the last one's structure, and stops once it's predicted to gain under 8 meV more (16 in r²SCAN, after its first step), so distances may be a few hundredths of an Å off its own minimum, or still the last one's. One k-point can split bonds that should be equal, by as much as 6% for a soft centre in a narrow gap, and so a splitting of that size doesn't show a real distortion. A guest's move off its site may be false too. Orbitals are Kohn–Sham ones at the supercell's one k-point, which misses the band edges, and count from that functional's own valence-band top with no correction for the cell's charge, so they aren't transition levels. The nearest atoms needn't all be bonded.", "host_band_edges_on_r²SCAN's_structure_with_the_mean_potentials_aligned": {"r²SCAN": {"valence_band_top_eV": 0.0, "conduction_band_bottom_eV": 2.66}, "HSE06": {"valence_band_top_eV": -0.92, "conduction_band_bottom_eV": 2.95}}, "host_static_permittivity_in_r²SCAN_principal_values": [6.5, 6.9, 7.7], "r²SCAN": {"moments_and_shares": "within VASP's atomic spheres", "nearest_atoms_of_the_replaced_atom_Å": {"O": [1.97, 1.98, 1.98, 1.99]}, "by_charge": {"+3": {"nearest_atoms_Å": {"O": [2.03, 2.04, 2.04, 2.13, 2.24]}, "guest_off_its_site_Å": 0.27, "largest_move_of_a_host_atom_Å": 0.66, "the_cell's_moment_μB": 0, "highest_filled_orbital": {"eV": -0.2, "percent_on_the_guest": 0}, "lowest_empty_orbital": {"eV": 0.67, "percent_on_the_guest": 23}}, "+2": {"nearest_atoms_Å": {"O": [2.12, 2.12, 2.13, 2.14]}, "guest_off_its_site_Å": 0.08, "largest_move_of_a_host_atom_Å": 0.19, "the_cell's_moment_μB": 1, "moment_on_the_guest_μB": 0.07, "highest_filled_orbital": {"eV": -0.02, "percent_on_the_guest": 16}, "lowest_empty_orbital": {"eV": 0.71, "percent_on_the_guest": 18}}, "+1": {"no_atom_moved_in_this_functional": true, "nearest_atoms_Å": {"O": [2.21, 2.22, 2.22, 2.25]}, "guest_off_its_site_Å": 0.05, "largest_move_of_a_host_atom_Å": 0.26, "the_cell's_moment_μB": 0, "highest_filled_orbital": {"eV": 0.44, "percent_on_the_guest": 15}, "lowest_empty_orbital": {"eV": 3.55, "percent_on_the_guest": 8}}}}, "HSE06": {"moments_and_shares": "Hirshfeld's and Voronoi's, in our DFT code", "nearest_atoms_of_the_replaced_atom_Å": {"O": [1.97, 1.98, 1.98, 1.99]}, "by_charge": {"+3": {"nearest_atoms_Å": {"O": [2.01, 2.01, 2.01, 2.08, 2.2]}, "guest_off_its_site_Å": 0.26, "largest_move_of_a_host_atom_Å": 0.71, "the_cell's_moment_μB": 0, "highest_filled_orbital": {"eV": -0.22, "percent_on_the_guest": 0}, "lowest_empty_orbital": {"eV": 2.21, "percent_on_the_guest": 24}}, "+2": {"nearest_atoms_Å": {"O": [2.1, 2.1, 2.1, 2.13]}, "guest_off_its_site_Å": 0.09, "largest_move_of_a_host_atom_Å": 0.16, "the_cell's_moment_μB": 1, "moment_on_the_guest_μB": 0.15, "highest_filled_orbital": {"eV": 0.42, "percent_on_the_guest": 20}, "lowest_empty_orbital": {"eV": 2.04, "percent_on_the_guest": 20}}, "+1": {"nearest_atoms_Å": {"O": [2.19, 2.19, 2.19, 2.22]}, "guest_off_its_site_Å": 0.05, "largest_move_of_a_host_atom_Å": 0.23, "the_cell's_moment_μB": 0, "highest_filled_orbital": {"eV": 0.95, "percent_on_the_guest": 18}, "lowest_empty_orbital": {"eV": 4.78, "percent_on_the_guest": 4}}}}, "DD-RSH-CAM": {"moments_and_shares": "Hirshfeld's and Voronoi's, in our DFT code", "nearest_atoms_of_the_replaced_atom_Å": {"O": [1.98, 1.98, 1.98, 1.99]}, "by_charge": {"+3": {"nearest_atoms_Å": {"O": [1.99, 1.99, 2.0, 2.05, 2.16]}, "guest_off_its_site_Å": 0.24, "largest_move_of_a_host_atom_Å": 0.76, "the_cell's_moment_μB": 0, "highest_filled_orbital": {"eV": -0.27, "percent_on_the_guest": 0}, "lowest_empty_orbital": {"eV": 4.4, "percent_on_the_guest": 24}}, "+2": {"nearest_atoms_Å": {"O": [2.08, 2.08, 2.09, 2.11]}, "guest_off_its_site_Å": 0.07, "largest_move_of_a_host_atom_Å": 0.16, "the_cell's_moment_μB": 1, "moment_on_the_guest_μB": 0.12, "highest_filled_orbital": {"eV": 0.85, "percent_on_the_guest": 25}, "lowest_empty_orbital": {"eV": 4.24, "percent_on_the_guest": 22}}, "+1": {"nearest_atoms_Å": {"O": [2.18, 2.18, 2.18, 2.21]}, "guest_off_its_site_Å": 0.03, "largest_move_of_a_host_atom_Å": 0.21, "the_cell's_moment_μB": 0, "highest_filled_orbital": {"eV": 1.48, "percent_on_the_guest": 21}, "lowest_empty_orbital": {"eV": 6.66, "percent_on_the_guest": 5}}}}}, "structure": {"host": {"relaxed_in": "r²SCAN", "relaxed_by": "our DFT code", "cell": {"a": 3.265, "b": 5.614, "c": 5.153}, "sites": [["Mg", "2a", 0, 0.1706, 0], ["Zn", "2b", 0.5, 0.333, 0.5002], ["O", "2a", 0, 0.1638, 0.6163], ["O", "2b", 0.5, 0.3324, 0.1146]], "starting_structure": "an ordered model of a disordered alloy, made by putting other elements into a structure from the Materials Project or the Crystallography Open Database and relaxing it with the learned potential PET-OMat"}, "defect_in_r²SCAN": {"supercell_vectors_Å": [[-6.529, 5.614, 5.153], [-6.529, 5.614, -5.153], [-6.529, -5.614, 5.153]], "the_16_nearest_atoms_from_the_guest_by_charge_Å": {"+3": [["O", 0.0, 2.02, 0.27], ["O", 1.75, -1.01, 0.3], ["O", -1.75, -1.01, 0.3], ["O", 0.0, 0.01, -2.13], ["O", 0.0, 0.02, 2.24], ["Mg", 1.73, -0.97, 2.37], ["Mg", -1.74, -0.97, 2.37], ["Zn", 0.0, 2.03, 2.41], ["Mg", 1.71, 2.91, -0.32], ["Mg", -1.71, 2.91, -0.32], ["Mg", 1.67, -2.94, -0.33], ["Mg", -1.67, -2.95, -0.33], ["Zn", 3.42, 0.06, -0.32], ["Zn", -3.43, 0.06, -0.32], ["Mg", 1.69, -0.94, -2.87], ["Mg", -1.69, -0.94, -2.87]], "+2": [["O", 1.77, -1.01, 0.59], ["O", -1.77, -1.01, 0.59], ["O", 0.0, 2.06, 0.55], ["O", 0.0, 0.02, -2.14], ["O", 0.0, 0.02, 2.89], ["Mg", -1.7, -0.95, 2.62], ["Mg", 1.7, -0.95, 2.62], ["Zn", 0.0, 1.99, 2.62], ["Mg", 1.68, -2.9, -0.11], ["Mg", -1.68, -2.9, -0.11], ["Mg", 1.67, -0.92, -2.77], ["Mg", -1.67, -0.92, -2.77], ["Mg", 1.69, 2.91, -0.1], ["Mg", -1.69, 2.91, -0.1], ["Zn", 0.0, 1.98, -2.75], ["Zn", -3.39, 0.05, -0.11]], "+1": [["O", 0.0, 2.13, 0.6], ["O", -1.83, -1.07, 0.66], ["O", 1.83, -1.06, 0.66], ["O", 0.0, 0.0, -2.25], ["O", 0.0, 0.0, 2.97], ["Zn", 0.0, 1.96, 2.61], ["Mg", 1.7, -0.96, 2.64], ["Mg", -1.7, -0.96, 2.64], ["Zn", -3.34, 0.01, -0.06], ["Zn", 3.34, 0.01, -0.06], ["Zn", 0.0, 1.95, -2.72], ["Mg", -1.66, -0.93, -2.76], ["Mg", -1.69, -2.9, -0.06], ["Mg", 1.69, -2.9, -0.06], ["Mg", 1.67, -0.93, -2.76], ["Mg", -1.67, 2.92, -0.06]]}}}, "notes": {"on all the methods": ["Charges from +3 to +1 were calculated, in a supercell of 64 atoms whose images lie 10.0 Å apart. There, at one mean-value k-point, away from Γ, VASP relaxed 27 defect structures with PBEsol, and then, with r²SCAN, the best at each charge that the defect held. A relaxation stops, often at its first step in the second functional, once it is predicted to gain under 4 meV more in the first or 8 meV in the second (16 after its first step), and that gain is counted. One that runs out of steps may have up to 50 meV left. The size correction (after Kumagai and Oba) uses a static permittivity of 6.5 to 7.7 by axis. Of the structures in PBEsol, 12 began from random distortions, at charges of +3, +2 and +1. Where PBEsol left other forms near the best there, the lowest few were relaxed in r²SCAN too. Last, two in PBEsol began from the best structure of a nearby charge. That stage found no clearly lower state that is counted.", "Only the nearest neighbours are listed, so longer bonds may be left out.", "Every value leaves out spin–orbit coupling, which in r²SCAN hardly changes the host's gap.", "The host was relaxed with its symmetry kept. On a coarser k-mesh that both codes took, VASP's gap with the supercell's PAW files differs from our DFT code's in HSE06 by −0.040 eV (−1.0%), and in DD-RSH-CAM by −0.059 eV (−1.0%). The conduction-band bottom is set by our DFT code's gap, so depths below it from VASP's cells would change by as much against VASP's own.", "DD-RSH-CAM's share of exact exchange comes from the electronic permittivity in r²SCAN, and wasn't made self-consistent. Fitted to the screening in the random-phase approximation on r²SCAN's bands, its inverse range is 1.39 Å⁻¹.", "The search can still miss a lower structure. In 91 settled defects of a random sample, twelve further random starting structures at each charge that they held lowered the least energy at some Fermi level by over 0.1 eV in 11, in r²SCAN's first supercell. The median of those falls was 0.4 eV (17% of the gap), and the largest 1.9 eV. Counting unstable charges too, 27 of 424 states fell by over 0.1 eV. This record's values include no such further random structures.", "To scale any error here, 0.1 eV is 2.6% of this crystal's gap in HSE06. The tests and other runs of ours that the methods' notes cite mostly used earlier builds of the programs."], "on r²SCAN": ["Aligned by the mean electrostatic potential, HSE06's valence-band top lies 0.92 eV below r²SCAN's, and its conduction-band bottom 0.29 eV above r²SCAN's, whose gap is 2.66 eV with the supercell's settings. Unless it is said below, a deep level stays put while those edges move, so its depth changes by that edge's shift.", "With r²SCAN, VASP also relaxed the states that are stable or nearly so in a larger supercell, of 160 atoms whose images lie 13.1 Å apart, and corrected them likewise. That changed their energies by −0.46 eV at +3, −0.05 eV at +2 and −0.03 eV at +1. The results include those changes, while the structures and the relaxation that follows a capture are the first cell's. Any other charge takes the change of the nearest one that was repeated. Counting from the valence-band top, the first cell alone gave (+2/+1) at 0.72 eV; (+1/0) shallow, about 0.084 eV from the conduction-band bottom by a hydrogen-like model. A still larger cell might move (+3/+2) by up to as much again, either way.", "The level (+1/0) is shallow: no supercell had that charge, and a hydrogen-like model with a calculated band mass of 0.3 free-electron masses binds it by roughly 0.084 eV.", "At a charge of +3, it has 5 O at 2.03 to 2.24 Å, where Zn had 4 O at 1.98 Å, and lies 0.3 Å off the site. At a charge of +2, with one unpaired electron and 77% of the atoms' spin on four O, it has 4 O at 2.13 Å, where Zn had 4 O at 1.98 Å. At a charge of +1, it has 4 O at 2.21 to 2.25 Å, where Zn had 4 O at 1.98 Å.", "These energies put the crystal 51 meV per atom above its competing phases of other formulas, so it is taken as level with them, which narrows the chemical potentials' range or fixes them.", "Of that relaxation, 0.29 eV is the correction for the cell's size, mostly for the ions' polarisation beyond it. The motion and its forces are only those within the cell. By the forces that set off that motion, the phonons' mean energy is 70 meV, and so the Huang–Rhys factor is 10. That makes the band 0.54 eV wide at half its height in the cold, and 0.57 eV at 300 K. The two states' parabolas cross 1.9 eV up, which is the classical barrier to capture without light. Any error in HSE06's gap passes into these energies. Stiff modes rule the phonons' mean energy, so the Huang–Rhys factor is a lower bound. In our tests of an earlier version of this method in GaN, emission peaks were 0.15 to 0.9 eV too low, or 4 to 26% of its gap.", "Spin–orbit coupling is left out, and could move a level in the 6p shell of Bi by half an eV or more, though hardly one in its 6s shell. No run was made at a charge of 0, so a deeper state there isn't ruled out. No run was made at a negative charge, since the search stops where PBEsol shows no level of the defect's own for more electrons, so such a state isn't ruled out. That near the valence-band top, and at so high a charge, (+3/+2) may not lie in the gap at all, given the error of the correction for the cell's size. No search was made for a distortion that traps its electron on the host's atoms, and one so light is taken to stay free.", "O₂ is taken as no richer than at 1000 K and 1 bar, and all else is at 0 K. With the Fermi level less than 1.25 eV above the valence-band top its energy is below zero, so it would form until it had pushed the Fermi level back. No growth is in equilibrium with so unstable a crystal. ", "The size correction reaches 3.6 eV in the first supercell, so the energy at a charge of +3 and +2 is less sure. The level (+3/+2) lies inside r²SCAN's own valence band, and would leave the gap if it moved with that edge to HSE06's. The level (+2/+1) lies inside r²SCAN's own valence band, and would leave the gap if it moved with that edge to HSE06's. HSE06 often makes so wide a gap too narrow, by a few tenths of an eV or, in the widest, by over 2 eV, so levels may lie further from one edge or both than is given, and one just inside the true gap may be missed. The edges' error also passes into the formation energies of charged states, and of those with a shallow or localised carrier.", "The chemical potentials rest on energies at 0 K in r²SCAN, by our DFT code, of the elements, the host and any competing phases, each relaxed within its symmetry and searched for lower magnetic states in small cells. Those phases were picked from lists of known and predicted crystals by earlier calculations and learned potentials' estimates, so one may have been missed. Unmeasured cells that seem to be only the host with a little of the guest weren't counted."], "on HSE06": ["Our DFT code then relaxed the perfect cell and three of the defect's structures in HSE06, on the same lattice. The perfect cell's atoms moved by up to 0.01 Å, which gained 0.01 eV, and the defect's structures were given the same moves beforehand. The valence-band top and the gap of 3.87 eV are HSE06's by our DFT code for the crystal's own cell, whose atoms were relaxed likewise, but on a k-mesh and with its symmetry kept. That hardly changed the gap.", "At each structure's end our DFT code searched for a lower electronic state, with the net spin free. The atoms were held in that search, so it can miss a state that is lower only once they have moved. For the states that count it found none more than 0.03 eV lower.", "With r²SCAN, VASP also relaxed the states that are stable or nearly so in a larger supercell, of 160 atoms whose images lie 13.1 Å apart, and corrected them likewise. That changed their energies by −0.46 eV at +3, −0.05 eV at +2 and −0.03 eV at +1. HSE06 wasn't run in that cell, and its energies at those charges are given the same changes. A still larger cell might move a level by up to as much again, either way. Any other charge takes the change of the nearest one that was repeated.", "As the Fermi level rises through the gap, the defect's charge goes from +3 to +2, then +1, then 0. (+3/+2) lies 0.35 eV above the valence-band top and 3.52 eV below the conduction-band bottom. (+2/+1) lies 0.75 eV above the valence-band top and 3.11 eV below the conduction-band bottom. (+1/0) is shallow: no supercell had that charge, and a hydrogen-like model with a calculated band mass of 0.3 free-electron masses binds it by roughly 0.084 eV. No negative state was found to be stable in the gap.", "Counting from the valence-band top, the study from r²SCAN's energies, in the same gap, has (+3/+2) at 0.19 eV; (+2/+1) at 0.74 eV; (+1/0) shallow, about 0.084 eV from the conduction-band bottom by a hydrogen-like model.", "At a charge of +3, it has 5 O at 2.01 to 2.20 Å, where Zn had 4 O at 1.98 Å, and lies 0.3 Å off the site, and one O atom has moved 0.7 Å towards the defect's site. At a charge of +2, with one unpaired electron and 88% of the atoms' spin on four O and one Bi, it has 4 O at 2.10 to 2.13 Å, where Zn had 4 O at 1.98 Å. At a charge of +1, it has 4 O at 2.19 to 2.22 Å, where Zn had 4 O at 1.98 Å.", "The defect's own relaxation in HSE06 gained 0.07 eV at +3, 0.03 eV at +2 and 0.02 eV at +1.", "At a charge of +2 the defect can capture an electron from the conduction-band bottom, which frees 3.11 eV. The atoms then move, by 1.4 amu^½ Å in mass-weighted distance, and give 0.81 eV to phonons, so the emission peaks at 2.31 eV. Of that relaxation, 0.31 eV is the correction for the cell's size, mostly for the ions' polarisation beyond it. The motion and its forces are only those within the cell. By the forces that set off that motion, the phonons' mean energy is 71 meV, and so the Huang–Rhys factor is 11. That makes the band 0.56 eV wide at half its height in the cold, and 0.60 eV at 300 K. The two states' parabolas cross 1.6 eV up, which is the classical barrier to capture without light. Any error in HSE06's gap passes into these energies. Stiff modes rule the phonons' mean energy, so the Huang–Rhys factor is a lower bound. This hybrid's light, as it's calculated here, wasn't checked against measurement.", "Spin–orbit coupling is left out, and could move a level in the 6p shell of Bi by half an eV or more, though hardly one in its 6s shell. No run was made at a charge of 0, so a deeper state there isn't ruled out. No run was made at a negative charge, since the search stops where PBEsol shows no level of the defect's own for more electrons, so such a state isn't ruled out. No search was made for a distortion that traps its electron on the host's atoms, and one so light is taken to stay free.", "A shallow level's depth isn't the hybrid's own, since the model takes the mass and permittivity that the study in r²SCAN used. HSE06 often makes so wide a gap too narrow, by a few tenths of an eV or, in the widest, by over 2 eV, so levels may lie further from one edge or both than is given, and one just inside the true gap may be missed."], "on DD-RSH-CAM": ["Our DFT code then relaxed the perfect cell and three of the defect's structures in DD-RSH-CAM, on the same lattice. The perfect cell's atoms moved by up to 0.01 Å, which gained 0.01 eV, and the defect's structures were given the same moves beforehand. The valence-band top and the gap of 5.73 eV are DD-RSH-CAM's by our DFT code for the crystal's own cell, whose atoms were relaxed likewise, but on a k-mesh and with its symmetry kept. That widened the gap by 0.01 eV. DD-RSH-CAM's share of exact exchange falls from 100% at short range to 30% at long range, which is the inverse of the crystal's electronic permittivity, and is half way between at 0.3 Å.", "At each structure's end our DFT code searched for a lower electronic state, with the net spin free. The atoms were held in that search, so it can miss a state that is lower only once they have moved. For the states that count it found none more than 0.03 eV lower.", "With r²SCAN, VASP also relaxed the states that are stable or nearly so in a larger supercell, of 160 atoms whose images lie 13.1 Å apart, and corrected them likewise. That changed their energies by −0.46 eV at +3, −0.05 eV at +2 and −0.03 eV at +1. DD-RSH-CAM wasn't run in that cell, and its energies at those charges are given the same changes. A still larger cell might move a level by up to as much again, either way. Any other charge takes the change of the nearest one that was repeated.", "As the Fermi level rises through the gap, the defect's charge goes from +3 to +2, then +1, then 0. (+3/+2) lies 1.74 eV above the valence-band top and 3.99 eV below the conduction-band bottom. (+2/+1) lies 2.13 eV above the valence-band top and 3.60 eV below the conduction-band bottom. (+1/0) is shallow: no supercell had that charge, and a hydrogen-like model with a calculated band mass of 0.3 free-electron masses binds it by roughly 0.084 eV. No negative state was found to be stable in the gap.", "Counting from the valence-band top, the study from r²SCAN's energies, in HSE06's gap of 3.9 eV, has (+3/+2) at 0.19 eV; (+2/+1) at 0.74 eV; (+1/0) shallow, about 0.084 eV from the conduction-band bottom by a hydrogen-like model.", "At a charge of +3, it has 5 O at 1.99 to 2.16 Å, where Zn had 4 O at 1.98 Å, and one O atom has moved 0.8 Å towards the defect's site. At a charge of +2, with one unpaired electron and 94% of the atoms' spin on four O and one Bi, it has 4 O at 2.08 to 2.11 Å, where Zn had 4 O at 1.98 Å. At a charge of +1, it has 4 O at 2.18 to 2.21 Å, where Zn had 4 O at 1.98 Å.", "The defect's own relaxation in DD-RSH-CAM gained 0.21 eV at +3, 0.08 eV at +2 and 0.06 eV at +1.", "At a charge of +2 the defect can capture an electron from the conduction-band bottom, which frees 3.60 eV. The atoms then move, by 1.4 amu^½ Å in mass-weighted distance, and give 0.90 eV to phonons, so the emission peaks at 2.71 eV. Of that relaxation, 0.33 eV is the correction for the cell's size, mostly for the ions' polarisation beyond it. The motion and its forces are only those within the cell. By the forces that set off that motion, the phonons' mean energy is 72 meV, and so the Huang–Rhys factor is 13. That makes the band 0.60 eV wide at half its height in the cold, and 0.64 eV at 300 K. The two states' parabolas cross 2.0 eV up, which is the classical barrier to capture without light. Any error in DD-RSH-CAM's gap passes into these energies. Stiff modes rule the phonons' mean energy, so the Huang–Rhys factor is a lower bound. This hybrid's light, as it's calculated here, wasn't checked against measurement.", "Spin–orbit coupling is left out, and could move a level in the 6p shell of Bi by half an eV or more, though hardly one in its 6s shell. No run was made at a charge of 0, so a deeper state there isn't ruled out. No run was made at a negative charge, since the search stops where PBEsol shows no level of the defect's own for more electrons, so such a state isn't ruled out. No search was made for a distortion that traps its electron on the host's atoms, and one so light is taken to stay free.", "A shallow level's depth isn't the hybrid's own, since the model takes the mass and permittivity that the study in r²SCAN used. In our tests on oxides of Zn, Cd or main-group metals, DD-RSH-CAM's gap was usually wider than the measured one, in nine of them by 0.7 eV on average. So this gap may be too wide, and levels may lie nearer one edge or both than is given."]}, "run_times": ["HSE06 single point, with a search for lower states, in our DFT code, 2 runs (64 atoms): 159 to 198 s each on 8 vCPUs (AMD EPYC, Intel Xeon).", "HSE06 relaxation, with a search for lower states, in our DFT code, 4 runs (64 atoms): 133 to 1,716 s each on 8 vCPUs (AMD EPYC, Intel Xeon).", "HSE06 band edges of the host in our DFT code (8 atoms): 12 s on 16 vCPUs (AMD EPYC).", "HSE06 relaxation of the host's own cell in our DFT code (8 atoms): 16 s on 8 vCPUs (AMD EPYC).", "HSE06 band edges of the host in our DFT code (8 atoms): 24 s on 8 vCPUs (AMD EPYC).", "DD-RSH-CAM single point, with a search for lower states, in our DFT code, 2 runs (64 atoms): 113 to 240 s each on 8 vCPUs (AMD EPYC).", "DD-RSH-CAM relaxation, with a search for lower states, in our DFT code, 4 runs (64 atoms): 191 to 1,701 s each on 8 vCPUs (AMD EPYC, Intel Xeon).", "DD-RSH-CAM band edges of the host in our DFT code (8 atoms): 14 s on 16 vCPUs (AMD EPYC).", "DD-RSH-CAM relaxation of the host's own cell in our DFT code (8 atoms): 81 s on 8 vCPUs (Intel Xeon).", "DD-RSH-CAM band edges of the host in our DFT code (8 atoms): 54 s on 8 vCPUs (Intel Xeon).", "HSE06 single point of a reference in our DFT code, 2 runs (2 atoms): 28 to 30 s each on 8 vCPUs (AMD EPYC).", "r²SCAN single point, with a search for lower states, in our DFT code, 4 runs (64 atoms): 29 to 109 s each on 8 vCPUs (AMD EPYC, Intel Xeon).", "r²SCAN single point of a reference in our DFT code, 2 runs (2 atoms): 5 to 6 s each on 8 vCPUs (AMD EPYC).", "G₀W₀ of the host in our DFT code (8 atoms): 10 s on 16 vCPUs (AMD EPYC).", "G₀W₀ of a doped supercell in our DFT code, 2 runs (64 atoms): 38 to 40 s each on 16 vCPUs (AMD EPYC)."]}